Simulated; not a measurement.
{"formula": "Ni3Al", "space_group": "Pm-3m", "property": "sound speeds, the Debye temperature, and rough estimates of the thermal conductivity", "method": {"name": "Christoffel's equation for sound, starting from the crystal as relaxed in revPBE+D3", "program": "dft", "run_in": "revPBE+D3", "by_quantity": ["Debye temperature, longitudinal speed of sound, transverse speed of sound: revPBE+D3, from the elastic constants"], "in_general": "The elastic constants, from strained cells in the ground state's own method, give the speeds and the Debye temperature. Cahill's model gives the conductivity of a glass, and Slack's formula a rough one for the crystal, with no scattering calculated and the anharmonicity guessed from Poisson's ratio. In our test on 51 measured crystals, with r²SCAN's elastic constants, Slack's was typically off by a factor of 2.6, either way. The ground state's own program gives the stresses. Our own scripts fit the elastic constants to them, and apply the published formulas."}, "values": {"longitudinal_sound_speed_of_a_polycrystal_in_km/s": 6.64, "shear_sound_speed_of_a_polycrystal_in_km/s": 3.65, "Debye_mean_of_the_sound_speeds_in_km/s": 3.98, "highest_sound_speed_in_any_direction_in_km/s": 7.33, "lowest_sound_speed_in_any_direction_in_km/s": 2.64, "acoustic_impedance_of_a_polycrystal_in_MRayl": 52.0, "Debye_temperature_from_the_elastic_constants_in_K": 537, "least_lattice_thermal_conductivity_at_300_K_by_Cahill's_model_in_W/(m_K)": 1.29, "lattice_thermal_conductivity_at_300_K_by_Slack's_formula_in_W/(m_K)": null}, "structure": {"cell": {"a": 3.506}, "sites": [["Ni", "3c", 0, 0.5, 0.5], ["Al", "1a", 0, 0, 0]], "relaxed_in": "revPBE+D3", "starting_structure": "a calculated one from the Materials Project"}, "notes_on_the_results": {"notes": ["Sound, from the elastic constants by the DFT code's revPBE+D3: in a polycrystal 6.64 km/s lengthwise and 3.65 in shear, from a bulk modulus of 207 GPa, a shear modulus of 104 GPa and a density of 7.82 g/cm³. Its acoustic impedance is 52.0 MRayl.", "The three waves' speeds in km/s are 5.97, 4.53 and 4.53 along a. Over all directions they range from 2.64 to 7.33.", "Debye temperature: 537 K, from a mean speed of 3.98 km/s, which is over the single crystal's directions and weights the slowest waves most.", "Cahill's model gives 1.29 W/(m K) at 300 K for the conductivity that its lattice would have as a glass, which is roughly the least that it could have.", "In revPBE+D3 it is a metal, whose electrons carry and scatter heat, so Slack's estimate is left out."]}, "run_times": {"this_calculation": ["revPBE+D3 relaxation in a fixed cell for the elastic constants, 3 runs (4 atoms, 21×21×21 k-mesh, spin-polarised, 1 step): 6 to 58 s each on 16 vCPUs, summing to 1.7 min."]}}